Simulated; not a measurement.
{"formula": "RbAgNpCl6", "space_group": "P-31c", "property": "Bader charges", "method": {"name": "r²SCAN+U (U = 1 eV on Np), with Bader's analysis of the density", "program": "our DFT code", "known_error": "In our tests on over 100 crystals, our DFT code's and VASP's mean charges of an element differed by 0.01 e in the median, and by about 0.3 e at most, in perchlorates, where our DFT code's match a calculation with all the electrons."}, "notes": ["A Bader charge is not an oxidation state: in a salt it's usually smaller, and in an alloy it also counts how the atoms share the space.", "Our own script averages the atoms' charges, and gives any maximum of the density on a bond between two like atoms of a non-metal or metalloid to those atoms.", "The values leave out spin–orbit coupling.", "The remaining notes are on the crystal's structure and ground state.", "The ground state's moments on neptunium are the spins alone, without the orbital moments that spin–orbit coupling brings. The real moments on neptunium, and their order, may be quite different, or they may vanish.", "r²SCAN+U can choose the wrong magnetic order, or give one to a crystal that really has none."], "caution": "The crystal's structure or ground state is in some doubt; see the notes after the results.", "values": {"mean_charges_e": {"Rb": 0.9, "Ag": 0.64, "Np": 2.37, "Cl": -0.65}, "mean_basin_volumes_Å3": {"Rb": 29.1, "Ag": 19.8, "Np": 18.4, "Cl": 33.9}}, "structure": {"cell": {"a": 6.886, "c": 14.875}, "sites": [["Rb", "2b", 0, 0, 0], ["Ag", "2c", "1/3", "2/3", 0.25], ["Np", "2d", "2/3", "1/3", 0.25], ["Cl", "12i", 0.0156, 0.366, 0.647]], "relaxed_in": "r²SCAN+U (U = 1 eV on Np)", "starting_structure": "a calculated one from the Alexandria database"}, "ground_state": {"method": "r²SCAN+U", "program": "our DFT code", "energy_above_hull_meV_per_atom": 8, "magnetic_order": "ferromagnetic", "kind_of_order_is_decided_in_this_method": false}, "notes_on_the_results": {"notes": ["The basins leave out 11% of the cell, where the density is under 0.001 electrons per bohr³.", "The remaining notes are on the crystal's structure and ground state.", "The magnetic order is undecided, since the lowest states are too close to rank with confidence."]}, "run_times": {"this_property": ["Our DFT code, r²SCAN+U single point with Bader charges (18 atoms, 75 k-points, spin-polarised): 54 s on 16 vCPUs (Intel Xeon)."]}}